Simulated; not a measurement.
{"formula": "GaMoSbO6", "space_group": "P4_2nm", "property": "orbital make-up of the electronic states", "method": {"name": "r²SCAN, with Löwdin's projections of the states", "program": "our DFT code", "known_error": "In our tests on 61 crystals, our DFT code and VASP agreed within 0.05 eV on a centre and 1 point on a share nine times in ten, but another choice of orbitals often changes a share by 10 to 60% of itself, and typically moves a centre by 0.1 eV, or by 0.3 for an early metal's d and 0.7 for a metal's p."}, "notes": ["Our DFT code projects the states on free atoms' orbitals, made orthogonal by Löwdin's method, and our own script averages over energy, so counts and shares are approximate.", "A shell's centre is the mean energy of the middle 80% of its filled states, over all its element's atoms, and its marks are the means around their 10% and 90% points. Its count includes its share of the bonds, so a formally empty shell has one too.", "What a shell has below the lowest energy that is counted, as in the 2s bands of N, O and F, is left out, so its count can be short.", "Energies are from the valence-band top, and states are counted down to −12 eV, or −17 for Ga 4s and Sb 5s. A shell may have gaps between its marks, so its centre is a mean and needn't be a level. Weight in a distant band can pull a mark far out, and the centre too.", "The shares of the highest filled and the lowest empty state are means over any states that are degenerate with them. Those within 0.3 eV can differ, since a flatter band nearby can outweigh that state.", "The rest of the states lies in shells that aren't named, such as most elements' outer s, or in no orbital, as between the atoms. Most metals' empty p shells aren't projected on, so their neighbours' counts and shares take in part of that weight.", "These states are calculated without spin–orbit coupling, which would split Sb 5p.", "The remaining notes are on the crystal's structure and ground state.", "r²SCAN can choose the wrong magnetic order, or give one to a crystal that really has none."], "caution": "The crystal's structure or ground state is in some doubt; see the notes after the results.", "structure": {"cell": {"a": 4.621, "c": 9.297}, "sites": [["Ga", "2a", 0, 0, 0], ["Mo", "2a", 0, 0, 0.3324], ["Sb", "2a", 0, 0, 0.6658], ["O", "4c", 0.194, 0.194, 0.8331], ["O", "4c", 0.1958, 0.1958, 0.1629], ["O", "4c", 0.1976, 0.1976, 0.5016]], "relaxed_in": "r²SCAN", "starting_structure": "a calculated one from the Alexandria database"}, "values": {"filled_shells": {"Ga 4s": {"electrons_per_atom": 0.5, "centre_eV": -8.25, "lower_mark_eV": -10.2, "upper_mark_eV": -4.5}, "Ga 4p": {"electrons_per_atom": 0.7, "centre_eV": -6.34, "lower_mark_eV": -8.2, "upper_mark_eV": -4.1}, "Mo 4d": {"electrons_per_atom": 3.7, "centre_eV": -4.03, "lower_mark_eV": -7.9, "upper_mark_eV": -0.2}, "Sb 5s": {"electrons_per_atom": 0.8, "centre_eV": -10.25, "lower_mark_eV": -11.0, "upper_mark_eV": -4.8}, "Sb 5p": {"electrons_per_atom": 1.1, "centre_eV": -7.08, "lower_mark_eV": -8.5, "upper_mark_eV": -4.7}, "O 2p": {"electrons_per_atom": 5.0, "centre_eV": -5.0, "lower_mark_eV": -8.1, "upper_mark_eV": -3.1}}, "shares_within_0.3_eV_of_the_valence_band_top_percent": {"Mo 4d": 64, "O 2p": 29, "Sb 5p": 2, "Sb 5s": 1, "Ga 4p": 1, "Ga 4s": 1, "the rest": 3}, "shares_within_0.3_eV_of_the_conduction_band_bottom_percent": {"Mo 4d": 68, "O 2p": 26, "Sb 5p": 1, "Ga 4p": 1, "the rest": 3}, "shares_of_the_highest_filled_state_percent": {"Mo 4d": 63, "O 2p": 32, "Sb 5s": 1, "Ga 4p": 1, "Sb 5p": 1, "the rest": 2}, "shares_of_the_lowest_empty_state_percent": {"Mo 4d": 70, "O 2p": 23, "Sb 5p": 2, "Ga 4p": 1, "Sb 5s": 1, "the rest": 3}}, "ground_state": {"method": "r²SCAN", "program": "our DFT code", "energy_above_hull_meV_per_atom": 60, "magnetic_order": "antiferromagnetic"}, "notes_on_the_results": {"notes": ["The remaining notes are on the crystal's structure and ground state.", "In its magnetic order, a distortion strains the crystal by up to 0.6% and shifts atoms by up to 0.02 Å, which is averaged out in the structure that is given.", "Without a U, the gap in r²SCAN of a compound with moments on an open d shell can be several times too narrow."]}, "run_times": {"this_property": ["Our DFT code, r²SCAN single point with density of states (36 atoms, 112 k-points, 432-point k-mesh for the density of states, spin-polarised): 4.1 min on 16 vCPUs (AMD EPYC)."]}}